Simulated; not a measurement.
{"formula": "B2O3", "space_group": "Cmc2_1", "property": "spontaneous polarisation and its reversal", "method": {"name": "r²SCAN, by the Berry phase along a path from a relaxed non-polar structure, at 0 K", "program": "The DFT code, with our own scripts for that structure, the path, the branch and the barrier", "known_error": "No measurement tests this route's polarisation, but those of 22 ferroelectric phases were typically 28% from the measured ones in our tests."}, "notes": ["The polarisation by this route is the change from the reference, a non-polar structure halfway to the reversed crystal, on the one branch that the Berry phase follows over 7 points of a path from there to the crystal, which are interpolated and not relaxed. It is the charge that this route carries, and one that moves other atoms, or turns whole molecules, can give another size or the opposite sign.", "The reference was relaxed with its symmetry held, and is given with its own axes, origin and order of sites.", "The shifts of the crystal's sites run from the reference to the crystal, and are measured from the mean of the O atoms.", "The ideal field comes from the path's steepest slope of the energy against the polarisation, with the whole crystal turning over at once. Real crystals switch at far lower fields, by moving the walls between domains, if they don't break down first.", "Of three far references that were found, DFT was given only the one that a learned potential, PET-OMat, chose after relaxing each itself. No value here is the potential's.", "The remaining notes are on the crystal's structure and ground state.", "The measured crystal that matches it was made under high pressure, and may be only metastable at normal pressure.", "A real form can lie above another if it is made at high pressure or temperature. DFT can also misrank two forms, as r²SCAN puts rutile above anatase, and hcp Co above bcc.", "The gap in r²SCAN is typically 20 to 30% too narrow, by our tests."], "caution": "Some of these results are doubtful; see the notes after them.", "structure": {"cell": {"a": 7.809, "b": 4.617, "c": 4.132}, "sites": [["B", "8b", 0.1651, 0.1591, 0], ["O", "4a", 0, 0.2453, 0.9325], ["O", "8b", 0.2091, 0.1304, 0.3505]], "relaxed_in": "r²SCAN", "starting_structure": "a measured one from the Crystallography Open Database"}, "values": {"spontaneous_polarisation_μC_per_cm2": null, "switching_barrier_upper_bound_meV_per_atom": 226, "polar_well_depth_upper_bound_meV_per_atom": 132, "ideal_switching_field_upper_bound_MV_per_cm": 241, "polarisation_by_this_route_μC_per_cm2": 50.8, "its_components_along_the_axes_μC_per_cm2": {"c": -50.9}, "quanta_between_branches_μC_per_cm2": {"c": 88.9}, "shifts_along_the_polarisation_Å": {"B": 0.18, "O1": 0.46, "O2": -0.23}, "reference_band_gap_eV": 5.59, "reference_energy_above_the_crystal_meV_per_atom": 132, "reference_structure": {"space_group": "Cmce", "cell": {"a": 8.156, "b": 6.034, "c": 4.262}, "sites": [["B", "8d", 0.165, 0, 0], ["O", "4a", 0, 0, 0], ["O", "8e", 0.25, 0.0856, 0.25]]}}, "ground_state": {"method": "r²SCAN", "program": "dft", "energy_above_hull_meV_per_atom": 11, "magnetic_order": "none"}, "notes_on_the_results": {"notes": ["The polarisation is given as this route's and not as the crystal's, since the route breaks covalent bonds of B and O, and so doesn't show that a field could reverse the crystal.", "The path has a hump, 42% of the way from the crystal to the reference. It may be far smaller or absent on a better path, and another route could be easier. Without the hump, the barrier would be the reference's own height.", "The path has a gap at every point that was calculated.", "The search went on to far references, which take a large shear, or a shift of over 1.2 Å for some atom or 0.56 Å as a root mean square. Their paths' values are printed only for comparison, since a real crystal may well not switch by so long a route.", "A far one, in space group P222_1, lies 505 meV per atom above the crystal. Its unrelaxed path's barrier is 630 meV per atom, and it carries 6.4 μC/cm².", "The remaining notes are on the crystal's structure and ground state.", "The crystal lies 11 meV per atom above another structure of this formula, a measured one (COD 1510796) in space group P3_121."]}, "run_times": {"this_property": ["r²SCAN relaxation, 6 runs (10 atoms): from 8 s (108 k-points, 2 steps) to 30 s (128 k-points, 17 steps) on 4 vCPUs (AMD EPYC), summing to 82 s.", "r²SCAN relaxation, 3 runs (10 atoms, 2 steps): from 6 s (400 k-points) to 6 s (350 k-points) on 16 vCPUs (AMD EPYC), summing to 18 s.", "r²SCAN single point with band energies, 4 runs (10 atoms): from 9 s (90 k-points, bands at 38 k-points) to 19 s (72 k-points, bands at 117 k-points) on 4 vCPUs (AMD EPYC), summing to 52 s.", "r²SCAN single point with Berry-phase polarisation, 16 runs (10 atoms, 6×6×6 k-mesh): 11 to 31 s each on 4 vCPUs (AMD EPYC), summing to 4.7 min.", "The learned potential PET-OMat, screening of polarisation-switching paths (10 atoms, 3 paths): 28 s on 4 vCPUs (Intel Xeon).", "Together these used 34 vCPU-minutes."]}}